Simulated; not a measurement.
{"formula": "TiTa3O6", "space_group": "R-3", "property": "quasiparticle band gap", "method": {"name": "G₀W₀ from r²SCAN with the DFT code's correction for the incomplete basis, without phonons or spin–orbit coupling, but for the values that name the coupling", "program": "The DFT code, with the basis correction from", "known_error": "In our tests on 28 compounds of Ti, V or Cr, G₀W₀ from r²SCAN with the basis correction and the self-energy's diagonal alone missed 9 measured band gaps by 0.3 eV on average (by 6% in the median) and by 0.9 at worst, and was too wide in 7 and too narrow in 2. It lay from 0.27 eV below to 2.61 eV above the 19 measured optical gaps, which excitons can lower, and differed from them by 32% in the median. Spin–orbit coupling was included in 24 of those tests."}, "notes": ["For the gap with spin–orbit coupling, each band edge is moved as the coupling moves it in r²SCAN.", "Coordinates of k are in the reciprocal axes of the conventional cell."], "structure": {"cell": {"a": 7.911, "c": 14.429}, "sites": [["Ti", "6c", 0, 0, 0.2255], ["Ta", "18f", 0.0223, 0.2162, 0.4226], ["O", "18f", 0.0271, 0.2079, 0.6737], ["O", "18f", 0.0752, 0.2376, 0.1657]], "relaxed_in": "r²SCAN+U (U = 1.4 eV on Ti)", "starting_structure": "a guess, made by putting other elements into another crystal's structure, and relaxing or resizing it with learned potentials"}, "values": {"band_gap_eV": 1.11, "gap_type": "indirect", "valence_top_at": "near k = (0, 0, 0.75)", "conduction_bottom_at": "zone-boundary point k = (0, 0.5, 1)", "least_direct_gap_eV": 1.18, "least_direct_gap_at": "zone-boundary point k = (0, 0, 1.5)", "numerical_error_eV": 0.25, "quasiparticle_weight_at_valence_top": 0.72, "quasiparticle_weight_at_conduction_bottom": 0.68, "gap_between_the_same_states_in_r²SCAN_eV": 0.69, "gap_between_the_same_states_with_bare_exchange_eV": 8.0, "band_gap_with_spin_orbit_eV": 1.1, "least_direct_gap_with_spin_orbit_eV": 1.18}, "ground_state": {"method": "r²SCAN+U", "program": "dft", "energy_above_hull_meV_per_atom": 10, "band_gap_eV": 0.74, "band_gap_with_spin_orbit_eV": 0.73, "magnetic_order": "none"}, "notes_on_the_results": {"notes": ["G₀W₀ starts from r²SCAN without the U, whose gap on this structure is 0.69 eV.", "On 27 k-points, with the screening and the empty bands cut off at 100 eV, G₀W₀'s gap is an unconverged 1.27 eV between the final edge states. Extrapolating the mesh, from 9 and 27 points, changes that by −0.01 eV. The DFT code's own correction for the incomplete basis, taken from two further runs on that finer mesh, one without it and one with it and with the program's own choice of bands and screening cutoff, changes it by −0.15 eV. An edge lies between the mesh's points, where the correction is interpolated. The numerical error is about ±0.25 eV, mostly from the basis. The basis's share of that error isn't measured for this crystal, but is taken as 40% of the correction, and at least 0.25 eV.", "The compact d levels of Ti converge very slowly with the basis in GW, so where they form a band edge, the gap rests on the DFT code's correction for that basis, and may be off by a few tenths of an eV. Its accuracy isn't established for Ti, where the error may be larger.", "Spin–orbit coupling changes r²SCAN's gap by under 0.02 eV.", "As is usual, this G₀W₀ takes only the self-energy's diagonal, and linearises the quasiparticle equation. The weights Z are from the runs without the basis correction.", "The DFT code gives the quasiparticle levels and their correction for the basis, and our own scripts extrapolate them in k-points and interpolate them onto a denser mesh of k-points."]}, "run_times": {"this_property": ["G₀W₀@r²SCAN quasiparticle energies with their ground state (20 atoms, 9 k-points, 679 bands, 100 eV screening cutoff): 16 s on 4 vCPUs (AMD EPYC).", "G₀W₀@r²SCAN quasiparticle energies with their ground state (20 atoms, 3×3×3 k-mesh, 679 bands, 100 eV screening cutoff): 18 s on 16 vCPUs (AMD EPYC).", "r²SCAN+U single point with band energies (20 atoms, 162 k-points, bands at 5 k-points): 7 s on 16 vCPUs (AMD EPYC).", "G₀W₀@r²SCAN quasiparticle energies without the basis correction, with their ground state (20 atoms, 3×3×3 k-mesh, 679 bands, 100 eV screening cutoff): 43 s on 4 vCPUs (Intel Xeon).", "G₀W₀@r²SCAN quasiparticle energies with the basis correction, with their ground state (20 atoms, 3×3×3 k-mesh, 445 bands, 100 eV screening cutoff): 49 s on 4 vCPUs (Intel Xeon).", "r²SCAN single point (20 atoms, 50 k-points): 8 s on 4 vCPUs (AMD EPYC).", "r²SCAN single point (20 atoms, 162 k-points): 7 s on 16 vCPUs (AMD EPYC).", "r²SCAN single point with band energies, 2 runs (20 atoms, 80 k-points): 7 s (bands at 39 k-points) and 11 s (bands at 105 k-points) on 16 vCPUs (AMD EPYC).", "r²SCAN+SOC single point with band energies (20 atoms, 4×4×4 k-mesh, with a search for the band edges over many further k-points): 16 s on 16 vCPUs (AMD EPYC).", "Together these used 25 vCPU-minutes."]}}